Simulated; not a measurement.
{"formula": "AgCdAlTe3", "space_group": "Cm", "property": "Seebeck coefficient against doping and temperature", "of": {"carriers": "electrons"}, "method": {"name": "Boltzmann equation at a constant relaxation time, on r²SCAN's bands with spin–orbit coupling and without rVV10", "program": "The DFT code and BoltzTraP2 26.3.1", "known_error": "In our tests on 18 doped crystals with gaps under 1 eV in r²SCAN, it missed 76 measured coefficients by 24 μV/K in the median, and nine in ten by under 100."}, "notes": ["BoltzTraP2 interpolated the bands from 570 k-points that symmetry leaves distinct, and misses further points near the edges by about 1 meV.", "Each mass is that of one parabolic band with as many electrons and the same conductivity or Seebeck coefficient. Those are of the electrons alone, and count the undoped crystal's own among them.", "The values without an axis are for grains of all orientations side by side. In so low a symmetry the axes are the conductivity's principal ones, which are found anew at each doping and temperature.", "While one sign of carrier conducts, the coefficient depends on how the relaxation time changes with energy, and not on its length. The second set of values has scattering in proportion to the density of states, which in doped crystals missed measurements by more, nearly always falling short, and sometimes had the wrong sign.", "Doping only moves the Fermi level in the static crystal's bands, which is crude at 10²¹ per cm³. Phonon drag and polarons are left out, and whether the crystal can be so doped or so heated isn't calculated.", "The remaining notes are on the crystal's structure and ground state.", "r²SCAN+rVV10 puts Cu's and Ag's filled d levels too high, so such a compound's gap is typically 0.6 to 1.1 eV too narrow, and can close."], "caution": "Some of these results are doubtful; see the notes after them.", "structure": {"cell": {"a": 14.828, "b": 4.427, "c": 6.434, "beta": 115.74}, "sites": [["Ag", "2a", 0, 0, 0], ["Cd", "2a", 0.3283, 0, 0.3257], ["Al", "2a", 0.6595, 0, 0.6421], ["Te", "2a", 0.1602, 0, 0.8833], ["Te", "2a", 0.5014, 0, 0.2558], ["Te", "2a", 0.8242, 0, 0.5899]], "relaxed_in": "r²SCAN+rVV10", "starting_structure": "a calculated one, made by putting other elements into a structure from the Materials Project or the Crystallography Open Database and relaxing it with the learned potential PET-OMat"}, "values": {"net_doping_per_cm3": [1e+18, 1e+19, 1e+20, 1e+21], "seebeck_coefficient_microvolt_per_K": {"300 K": [-240, -90, -73, null], "600 K": [-357, -190, -133, null], "900 K": [-464, -296, -183, null]}, "seebeck_coefficient_with_scattering_by_density_of_states_microvolt_per_K": {"300 K": [-185, -44, 40, null], "600 K": [-272, -95, 26, null], "900 K": [-341, -156, -14, null]}, "seebeck_coefficient_by_axis_microvolt_per_K": {"best conducting": {"300 K": [-244, -95, -91, null], "600 K": [-376, -215, -164, null], "900 K": [-499, -338, -216, null]}, "second": {"300 K": [-239, -88, -46, null], "600 K": [-344, -171, -86, null], "900 K": [-425, -249, -122, null]}, "third": {"300 K": [-236, -83, -44, null], "600 K": [-336, -162, -76, null], "900 K": [-419, -237, -110, null]}}, "conductivity_over_relaxation_time_1e18_per_ohm_m_s": {"300 K": [0.19, 1.7, 10, null], "600 K": [0.16, 1.4, 9.3, null], "900 K": [0.12, 1.1, 8.5, null]}, "conductivity_over_relaxation_time_by_axis_1e18_per_ohm_m_s": {"best conducting": {"300 K": [0.25, 2.3, 18, null], "600 K": [0.22, 2.1, 17, null], "900 K": [0.2, 1.9, 17, null]}, "second": {"300 K": [0.17, 1.5, 6.9, null], "600 K": [0.14, 1.2, 5.9, null], "900 K": [0.093, 0.82, 4.8, null]}, "third": {"300 K": [0.16, 1.3, 5.4, null], "600 K": [0.12, 1.0, 4.6, null], "900 K": [0.078, 0.68, 3.7, null]}}, "undoped_seebeck_coefficient_microvolt_per_K": {"600 K": -377, "900 K": -250}, "undoped_seebeck_coefficient_with_scattering_by_density_of_states_microvolt_per_K": {"600 K": -723, "900 K": -477}, "undoped_seebeck_coefficient_by_axis_microvolt_per_K": {"best conducting": {"600 K": -162, "900 K": -144}, "second": {"600 K": -520, "900 K": -322}, "third": {"600 K": -795, "900 K": -558}}, "undoped_conductivity_over_relaxation_time_1e18_per_ohm_m_s": {"600 K": 0.00074, "900 K": 0.024}, "undoped_conductivity_over_relaxation_time_by_axis_1e18_per_ohm_m_s": {"best conducting": {"600 K": 0.0012, "900 K": 0.044}, "second": {"600 K": 0.00057, "900 K": 0.016}, "third": {"600 K": 0.00043, "900 K": 0.011}}, "undoped_carriers_of_each_sign_per_cm3": {"600 K": 3500000000000000.0, "900 K": 1.4e+17}, "fermi_level_above_the_conduction_band_bottom_eV": {"300 K": [0.0, 0.11, 0.31, null], "600 K": [-0.07, 0.07, 0.27, null], "900 K": [-0.19, 0.0, 0.22, null]}, "conductivity_mass_in_electron_masses": {"300 K": [0.15, 0.17, 0.28, null], "600 K": [0.18, 0.2, 0.3, null], "900 K": [0.23, 0.25, 0.33, null]}, "seebeck_mass_in_electron_masses": {"300 K": [0.14, 0.15, 0.54, null], "600 K": [0.17, 0.2, 0.56, null], "900 K": [0.29, 0.33, 0.59, null]}, "highest_power_factor_over_relaxation_time_1e10_W_per_m_K2_s": {"300 K": 9.3, "600 K": 25, "900 K": 39}, "doping_at_that_power_factor_per_cm3": {"300 K": 4e+20, "600 K": 3e+20, "900 K": 4e+20}, "seebeck_coefficient_at_that_power_factor_microvolt_per_K": {"300 K": -59, "600 K": -100, "900 K": -127}, "with_a_coefficient_of_at_least_100_microvolt_per_K": {"highest_power_factor_over_relaxation_time_1e10_W_per_m_K2_s": {"300 K": 1.4}, "doping_at_that_power_factor_per_cm3": {"300 K": 4e+18}, "seebeck_coefficient_at_that_power_factor_microvolt_per_K": {"300 K": -135}}, "gap_of_these_bands_eV": 0.88}, "ground_state": {"method": "r²SCAN+rVV10", "program": "dft", "energy_above_hull_meV_per_atom": 20, "magnetic_order": "none"}, "notes_on_the_results": {"notes": ["The undoped crystal's own electrons and holes change the coefficient by 10 μV/K or more up to 10¹⁸ per cm³ at 900 K, and the second set's often at heavier doping and lower temperature too. Those values hang on the gap, and on giving electrons and holes the same relaxation time. r²SCAN usually makes a gap too narrow. HSE06 gives these bands a gap of 1.22 eV.", "The bands have a gap of 0.88 eV, against a gap of 0.95 eV without spin–orbit coupling.", "Within 0.3 eV of their bottom, the conduction bands have minima at Γ (one valley) and at a point near k = (0.69, 0, 0.29) (2 valleys, 0.26 eV higher). Here k is in the reciprocal axes of the conventional cell. Valleys with a barrier of under 15 meV between them count as one.", "The undoped values hang on the gap, and the coefficient above all on the assumption that electrons and holes have the same relaxation time. At 600 K they hold only for a perfect crystal, since a real one's defects can outnumber so few carriers. At 300 K the gap is too wide for the sums to give them.", "A null Seebeck coefficient at one doping is where the Fermi level would lie over 0.5 eV beyond the gap, which wasn't calculated.", "The highest power factor is sought among the dopings of 10¹⁷ to 10²¹ per cm³ that give the coefficient the carriers' own sign, and leave the Fermi level within 0.5 eV of the gap. At 300 K its coefficient is under 100 μV/K in size, so the carriers' own conduction of heat would leave a poor thermoelectric."]}, "run_times": {"this_property": ["r²SCAN single point, 2 runs (6 atoms): 5 s (48 k-points) and 29 s (192 k-points) on 4 vCPUs.", "r²SCAN single point with band energies (6 atoms, 135 k-points, bands at 164 k-points): 17 s on 16 vCPUs (Intel Xeon).", "r²SCAN single point with band energies (6 atoms, 135 k-points, bands at 21 k-points): 22 s on 4 vCPUs (Intel Xeon Platinum 8488C).", "r²SCAN+SOC single point with band energies, 4 runs (6 atoms, 120 k-points): from 24 s (bands at 60 k-points) to 63 s (bands at 132 k-points) on 16 vCPUs (AMD EPYC), summing to 2.8 min.", "BoltzTraP2, band interpolation and Boltzmann transport (6 atoms, 10 bands, 570 irreducible k-points): 25 s on 4 vCPUs (AMD EPYC).", "BoltzTraP2, band interpolation and search for valleys (6 atoms, 10 bands, 570 irreducible k-points): 20 s on 4 vCPUs (AMD EPYC).", "Together these used 57 vCPU-minutes."]}}